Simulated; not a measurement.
{"formula": "Mg8PdSi2", "space_group": "C2/m", "property": "orbital make-up of the electronic states", "method": {"name": "r²SCAN, with Löwdin's projections of the states", "program": "our DFT code", "known_error": "In our tests on 61 crystals, our DFT code and VASP agreed within 0.05 eV on a centre and 1 point on a share nine times in ten, but another choice of orbitals often changes a share by 10 to 60% of itself, and typically moves a centre by 0.1 eV, or by 0.3 for an early metal's d and 0.7 for a metal's p."}, "notes": ["Our DFT code projects the states on free atoms' orbitals, made orthogonal by Löwdin's method, and our own script averages over energy, so counts and shares are approximate.", "A shell's centre is the mean energy of the middle 80% of its filled states, over all its element's atoms, and its marks are the means around their 10% and 90% points. Its count includes its share of the bonds, so a formally empty shell has one too.", "Energies are from the Fermi level, and states are counted down to −12 eV, or −17 for Si 3p. A shell may have gaps between its marks, so its centre is a mean and needn't be a level. Weight in a distant band can pull a mark far out, and the centre too.", "Densities of states are of both spins, and are converged to about 5%, except beside narrow peaks and in dips. Those at the Fermi level are averaged over about 0.1 eV, so beside a steep edge they take in its tail."], "caution": "Some of these results are doubtful; see the notes after them.", "structure": {"cell": {"a": 15.999, "b": 4.392, "c": 6.58, "beta": 112.13}, "sites": [["Mg", "4i", 0.0916, 0, 0.4448], ["Mg", "4i", 0.1639, 0, 0.9455], ["Mg", "4i", 0.3091, 0, 0.7138], ["Mg", "4i", 0.4707, 0, 0.2008], ["Pd", "2a", 0, 0, 0], ["Si", "4i", 0.3184, 0, 0.3127]], "relaxed_in": "r²SCAN", "starting_structure": "a calculated one from the Alexandria database"}, "values": {"filled_shells": {"Pd 4d": {"electrons_per_atom": 9.7, "centre_eV": -3.51, "lower_mark_eV": -4.1, "upper_mark_eV": -2.8}, "Si 3p": {"electrons_per_atom": 4.4, "centre_eV": -2.96, "lower_mark_eV": -5.2, "upper_mark_eV": -1.0}}, "states_at_the_fermi_level_per_eV_per_atom": 0.21, "mean_states_per_eV_per_atom_in_ranges_from_the_fermi_level": {"−1.5 to 0 eV": 0.28, "−0.3 to 0 eV": 0.2, "0 to 0.3 eV": 0.24, "0 to 1.5 eV": 0.36}, "shares_at_the_fermi_level_percent": {"Si 3p": 16, "Pd 4d": 4, "the rest": 80}, "states_at_the_fermi_level_per_eV_per_atom_of_its_element": {"Pd 4d": 0.087, "Si 3p": 0.19}}, "ground_state": {"method": "r²SCAN", "program": "our DFT code", "energy_above_hull_meV_per_atom": 93, "magnetic_order": "none"}, "notes_on_the_results": {"notes": ["Within 1.5 eV of the Fermi level the density of states, per eV and atom and averaged over about 0.1 eV, is highest (0.45) at +1.20 eV. Within 1.5 eV of the Fermi level it is lowest (0.19) at −0.25 eV.", "The rest of the states lies in shells that aren't named, such as most elements' outer s, or in no orbital, as between the atoms. At the Fermi level it is so large that the named shells are a poor description. Most metals' empty p shells aren't projected on, so their neighbours' counts and shares take in part of that weight."]}, "run_times": {"this_property": ["Our DFT code, r²SCAN single point with density of states (11 atoms, 486 k-points, 2,816-point k-mesh for the density of states): 51 s on 16 vCPUs (AMD EPYC)."]}}